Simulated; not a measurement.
{"formula": "InAlTe2", "space_group": "I4/mcm", "property": "electric field gradients and quadrupole couplings", "method": {"name": "r²SCAN+rVV10", "program": "dft", "known_error": "In our tests on 74 crystals, 83 quadrupole couplings of various elements lay typically 10% from the measured ones, and within 25% four times in five, though small ones can be far off."}, "notes": ["The gradients are for atoms at rest. Vzz is the tensor's principal value of largest size. A coupling is the size of eQVzz/h, for the isotope's tabulated quadrupole moment Q (Stone, IAEA, INDC(NDS)-0833, 2021).", "Spin–orbit coupling is left out, which can move the gradients at and beside In and Te. In our tests it moved some heavy elements' by next to nothing, and Bi's in Bi₂Se₃ by over half."], "caution": "Some of these results are doubtful; see the notes after them.", "structure": {"cell": {"a": 8.495, "c": 6.717}, "sites": [["In", "4a", 0, 0, 0.25], ["Al", "4b", 0, 0.5, 0.25], ["Te", "8h", 0.1695, 0.6695, 0]], "relaxed_in": "r²SCAN+rVV10", "starting_structure": "a calculated one, made by putting other elements into a structure from the Materials Project or the Crystallography Open Database and relaxing it with the learned potential PET-OMat"}, "values": {"sites": {"In": {"Vzz_1e21_V_per_m2": -0.67, "asymmetry": 0.0, "isotope": "115In", "quadrupole_coupling_size_MHz": 12.5, "highest_NQR_line_MHz": 2.08}, "Al": {"Vzz_1e21_V_per_m2": -0.169, "asymmetry": 0.0, "Vzz_axis": "along c", "isotope": "27Al", "quadrupole_coupling_size_MHz": 0.598, "highest_NQR_line_MHz": 0.179}, "Te": {"Vzz_1e21_V_per_m2": -14.6, "asymmetry": 0.83}}}, "ground_state": {"method": "r²SCAN+rVV10", "program": "dft", "energy_above_hull_meV_per_atom": 0, "magnetic_order": "none"}, "notes_on_the_results": {"notes": ["By Löwdin's projections, Al's p orbital along the axis of Vzz holds 0.58 electrons, and the two across it 0.62 each on average. These counts move charge from anions to cations, so they compare only between sites with like neighbours, and to about 0.03 electron. In our tests an imbalance of under 0.2 electron followed the gradient poorly.", "Where the asymmetry is near 1, Vzz's sign and axis say little.", "The remaining notes are on the crystal's structure and ground state.", "In r²SCAN+rVV10, a gap as narrow as this crystal's is often half the real one, or less."]}, "run_times": {"this_property": ["r²SCAN+rVV10 single point with electric field gradients, 2 runs (8 atoms): 8 s (12×12×12 k-mesh) and 8 s (768 k-points) on 16 vCPUs (AMD EPYC).", "r²SCAN+rVV10 single point (8 atoms, 360 k-points): 23 s on 4 vCPUs (AMD EPYC).", "Together these used 5.8 vCPU-minutes."]}}